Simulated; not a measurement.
{"step": "CH3CH* → CH2CH* + H*", "face": "ScSi(010)", "about": "Part of a network of reactions for the thermal atomic layer deposition of ScSi on itself. The slab was cut from the crystal at rev-vdW-DF2's lattice (a = 3.975, b = 9.870, c = 3.658 Å), and is 7.6 Å thick, with its lowest 50% of atoms held and Sc and Si outermost. In rev-vdW-DF2 it had the lowest surface energy of 26 endings of 9 low-index faces that aren't polar, each in its smallest cell, at chemical potentials midway between those of the film's equilibria with its two neighbouring solids. In rev-vdW-DF2's tests of this slab with Cl, CO and an adatom, a finer k-mesh than the energies' moved an energy of adsorption by up to 0.01 eV (0.6%), a wider cell (where the site was the same) by 0.007 eV (0.3%), and more held layers by 0.02 eV (1.1%), where the percentages are of those energies' mean size. Its low work function can bring the program's warning of density in the vacuum, but 7.5 Å more vacuum moved the energies of HN(CH₃)₂, CH₃ and Br by at most 0.001 eV (0.1% of their binding).", "method": "Plane-wave PAW DFT in our DFT code. rev-vdW-DF2 made the structures and vibrations, from starts that learned potentials proposed, and r²SCAN+rVV10, optB88-vdW and RPBE are single points on those structures. optB88-vdW is close kin to rev-vdW-DF2, so their agreement shows little, and RPBE has no dispersion, so it binds large fragments too weakly. A star marks what is adsorbed. Each fragment is alone in its cell on a clean face, where a film that grows is crowded and rough. Energies are electronic, with no zero-point energy unless they say so. The slab is Sc32Si32, with its lowest 32 atoms held, in a cell of 1.16 nm² by 25 Å, with a dipole correction. Its k-mesh is 2×2 shifted for structures and 3×3 for energies, which are extrapolated from a Gaussian smearing of 0.2 eV. Each energy had a search for lower electronic states. rev-vdW-DF2's also tested for a magnet, and the other methods have spin only where it found one. Wavenumbers are with the slab held still, so by the reduced mass the stretch of a bond to one of its atoms is too low, by up to about half where that atom is much the lighter. Reactants and products are each at their lowest found, and apart, from runs that aren't among those timed here. Atoms count as bonded within 1.22 times the sum of their covalent radii plus 0.1 Å, and hollows of different stacking aren't told apart.", "search": "The learned potential PET-MAD began 18 scans and 40 guesses with the bonds half made, and refined the lowest, which it also tried at 24 other places. Another learned potential climbed from 32 copies of the lowest tops. DFT tried 4 of the lowest paths, and a lower one may exist. Moves between sites and conformers are taken to be faster than the step. One calculator jumped between all these structures, which is the likely cause of any warning on its trajectory's energy.", "known_errors": ["Against 15 barriers of small molecules on Ru, Rh, Ir and NiAl, derived from measurements (three are those of functionals that match molecular beams, one of them RPBE), the mean absolute error was 0.41 eV (46% of the mean size) in rev-vdW-DF2, 0.50 (55%) in r²SCAN+rVV10, 0.35 (39%) in optB88-vdW and 0.16 (18%) in RPBE. On average rev-vdW-DF2 put the 7 from the gas 0.56 eV (77%) too low, the 5 splittings on the surface 0.29 eV (31%) too low and the 3 recombinations 0.28 eV (22%) too high. In rev-vdW-DF2, 29 differences between them of over 0.2 eV (0.87 on average) were 58% off, and 86% had the right sign. So rev-vdW-DF2 missed our pass mark (0.2 eV and 25%, with differences under 50% off and 85% right in sign). RPBE met it. Trends between faces are barely tested. No measured case had a halogen, a precursor or a large ligand, or was on Mo or a silicide.", "A random 162 steps were searched again on PET-MAD alone, about three times as hard and from another seed. In rev-vdW-DF2 its top was over 0.1 eV lower (about 14% of a typical barrier) in 24, and that much higher in 11. Only 10 of the lower ones were converged saddles that lead to the products, and those were at most 0.5 eV lower.", "As a test of the program alone, VASP made r²SCAN+rVV10 single points on the same structures for 1099 steps of smaller fragments without spin. Its barriers differed from our DFT code's by a mean 0.004 eV (0.6% of their mean size), and by at most 0.03."], "outcome": "The top is a saddle that was converged on DFT's forces, with a negative curvature along its mode. DFT relaxations from its two sides gave the structures before and after it. Those could stop at 0.05 eV/Å, so either may be a shelf and no true minimum.", "top_above_the_reactants_eV": {"rev-vdW-DF2": 0.48, "r²SCAN+rVV10": 0.5, "optB88-vdW": 0.41, "RPBE": 0.47, "range": "0.09 eV, 19% of their mean size (0.09 eV without RPBE)"}, "reaction_energy_eV": {"rev-vdW-DF2": -0.37, "r²SCAN+rVV10": -0.4, "optB88-vdW": -0.47, "RPBE": -0.41, "range": "0.10 eV, 24% of their mean size (0.10 eV without RPBE)", "signs": "agree"}, "rates": {"about": "By transition-state theory, at kT/h over the highest in free energy of the top and the two sides, with no tunnelling, diffusion or count of equivalent paths. Where two fragments meet, a constant is per site, and is to be multiplied by both coverages. The adsorbate's atoms vibrate harmonically on a rigid slab, with imaginary modes and those under 50 cm⁻¹ raised to that, which understates the entropy of what is loosely bound.", "°C": [200, 300, 400], "forward": {"rev-vdW-DF2_zero_point_change_to_the_top_eV": -0.12, "rev-vdW-DF2_prefactor_over_the_top_at_300_°C_per_s": "1.7e+12", "log10_rate_constant_per_s": {"rev-vdW-DF2": [8.4, 9.1, 9.6], "r²SCAN+rVV10": [8.2, 9.0, 9.5], "optB88-vdW": [9.1, 9.7, 10.1], "RPBE": [8.5, 9.2, 9.6], "range": [0.9, 0.7, 0.6], "range_without_RPBE": [0.9, 0.7, 0.6]}}, "backward": {"rev-vdW-DF2_zero_point_change_to_the_top_eV": 0.0, "rev-vdW-DF2_prefactor_over_the_top_at_300_°C_per_s": "5.4e+12", "log10_rate_constant_per_s": {"rev-vdW-DF2": [3.7, 5.3, 6.4], "r²SCAN+rVV10": [3.1, 4.8, 6.0], "optB88-vdW": [3.3, 5.0, 6.2], "RPBE": [3.3, 5.0, 6.2], "range": [0.6, 0.5, 0.4], "range_without_RPBE": [0.6, 0.5, 0.4]}}}, "in_rev-vdW-DF2": {"apart": {"CH3CH*": "C to 2 Sc and 1 Si", "CH2CH*": "C to 2 Sc; C to 1 Sc", "H*": "H to 2 Sc"}, "along_the_path": {"before": {"eV_against_the_top_on_the_structures_mesh": -0.46, "parting_C3–H6_Å": 1.17, "bonded": "C to 2 Sc; C to 1 Sc; H to 1 Sc"}, "top": {"eV_against_the_top_on_the_structures_mesh": 0.0, "parting_C3–H6_Å": 1.75, "bonded": "C to 2 Sc; C to 1 Sc; H to 1 Sc"}, "after": {"eV_against_the_top_on_the_structures_mesh": -0.68, "parting_C3–H6_Å": 3.07, "bonded": "C to 2 Sc; C to 1 Sc; H to 2 Sc"}}, "at_the_top": {"bonds_to_the_slab_Å": {"C1–Sc(s)": [2.24, 2.46], "C3–Sc(s)": [2.53], "H6–Sc(s)": [1.91]}, "own_bonds_Å": {"C1–H2": 1.11, "C1–C3": 1.4, "C3–H4": 1.1, "C3–H5": 1.09}, "bader_charge_e": -1.19, "bader_charges_e": {"C1": -0.63, "H2": -0.05, "C3": -0.12, "H4": -0.02, "H5": 0.02, "H6": -0.39}, "work_function_eV": {"clean": 2.93, "with_it": 3.37}, "d_band_centre_of_the_bonded_atoms_when_clean_eV": 1.38, "largest_move_of_a_slab_atom_Å": 0.3, "wavenumbers_cm-1": "737i 112 183 212 283 338 497 712 888 989 1049 1192 1255 1338 1431 2832 2918 3027", "structure_Å": "C1 0.00 0.00 1.87; H2 0.63 -0.81 2.30; C3 0.21 1.21 2.55; H4 -0.47 2.05 2.35; H5 0.69 1.26 3.53; H6 1.53 2.18 1.92; Sc(s) 1.18 1.39 0.22; Sc(s) -1.11 -1.04 0.23"}}, "run_times": ["a search for a fragment's poses with the learned potential PET-MAD (70 atoms): 152 s on 16 vCPUs (AMD EPYC).", "a search for a step's saddles with the learned potential PET-MAD (70 atoms): 446 s on 16 vCPUs (Intel Xeon).", "rev-vdW-DF2 search for a saddle and its ends in our DFT code, with the learned potential PET-MAD choosing the steps, 2 runs (70 atoms): 444 to 544 s each on 16 vCPUs (AMD EPYC, Intel Xeon).", "rev-vdW-DF2 relaxation of a slab in our DFT code (64 atoms): 66 s on 16 vCPUs (Intel Xeon).", "rev-vdW-DF2 single point on a slab in our DFT code, with a search for lower electronic states, 3 runs (64 to 70 atoms): 26 to 357 s each on 16 vCPUs (AMD EPYC, Intel Xeon).", "r²SCAN+rVV10 single point on a slab in our DFT code, with a search for lower electronic states, 2 runs (64 to 70 atoms): 99 to 103 s each on 16 vCPUs (AMD EPYC).", "optB88-vdW single point on a slab in our DFT code, with a search for lower electronic states, 2 runs (64 to 70 atoms): 34 to 49 s each on 16 vCPUs (AMD EPYC).", "RPBE single point on a slab in our DFT code, with a search for lower electronic states, 2 runs (64 to 70 atoms): 40 to 48 s each on 16 vCPUs (AMD EPYC, Intel Xeon).", "searches for saddles and their ends with a learned potential, and not DFT (70 atoms): 17 s on one shared H100.", "rev-vdW-DF2 force constants of an adsorbate by finite differences in our DFT code (70 atoms): 351 s on 16 vCPUs (AMD EPYC)."]}